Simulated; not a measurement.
{"formula": "Li2NpSe3", "space_group": "Cmmm", "property": "altermagnetism and spin splitting", "method": {"name": "r²SCAN", "program": "dft", "known_error": "Its classing of a given order agreed with a second analysis for all 137 antiferromagnets in our tests, so it is as sure as the calculated order and structure."}, "notes": ["These values belong to the calculated collinear order, which may well not be the real one, and another order would have others.", "In the calculated order, spins are parallel out to 4.19 Å, and opposed in all of the Np–Np pairs at 5.67 Å and in half at 6.87 Å. The real crystal's pattern can be another.", "The values leave out spin–orbit coupling.", "The remaining notes are on the crystal's structure and ground state.", "A partly filled 5f shell has several states in r²SCAN, and a calculation can end in one that is up to 0.1 eV per atom above the lowest, with another gap and another ranking of the magnetic orders.", "The moments on neptunium are the spins alone, without the orbital moment, which opposes the spin and is usually as large or larger. The real moments on neptunium, and their order, may be quite different, or they may vanish.", "r²SCAN puts the filled 5f levels of neptunium too high and the empty ones too low, so the real gap may be much wider than r²SCAN's.", "r²SCAN can choose the wrong magnetic order, or give one to a crystal that really has none."], "structure": {"cell": {"a": 5.666, "b": 12.508, "c": 4.189}, "sites": [["Li", "4i", 0, 0.1388, 0], ["Np", "2c", 0.5, 0, 0.5], ["Se", "2d", 0, 0, 0.5], ["Se", "4i", 0, 0.3502, 0]], "relaxed_in": "r²SCAN", "starting_structure": "a calculated one, made by putting other elements into a structure from the Materials Project or the Crystallography Open Database and relaxing it with the learned potential PET-OMat"}, "values": {"is_altermagnet": false, "largest_spin_moment_within_a_sphere_μB": 3.04}, "ground_state": {"method": "r²SCAN", "program": "dft", "energy_above_hull_meV_per_atom": 14, "magnetic_order": "antiferromagnetic"}, "notes_on_the_results": {"notes": ["It isn't an altermagnet, since a translation takes one spin's atoms to the other's, which makes the two spins' bands the same at every k-point. None of the orders that were searched is one.", "The remaining notes are on the crystal's structure and ground state.", "The crystal lies 14 meV per atom above another structure of this formula, one from Alexandria in space group Fddd."]}}